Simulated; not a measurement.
{"formula": "Sn2(SO4)3", "space_group": "P-1", "property": "point defect", "of": {"defect": "N on O's site", "site": ["O", "2i", 0.3105, 0.7709, 0.0259]}, "method": {"name": "HSE06 supercell at one k-point, with the atoms held where r²SCAN+rVV10 left them after a search in PBEsol, and corrected for its size", "program": "VASP 6.6.1, with our DFT code for the band gap and the permittivities, and pydefect 0.10.1 for the correction"}, "notes": ["VASP then ran HSE06 on three of the defect's structures and on the perfect cell, with the atoms held. Those are the states that were stable in r²SCAN or might become so, and the hybrid hasn't tested any other charge. The valence-band top is the perfect cell's highest level, moved by r²SCAN's step from its k-point to the true top, and the gap of 4.6 eV is HSE06's by our DFT code. These values leave out spin–orbit coupling, which hardly changes the ground state's gap.", "Only the nearest neighbours are listed, so longer bonds may be left out.", "The remaining notes are on the crystal's structure and ground state.", "The gap in r²SCAN+rVV10 is typically 20 to 30% too narrow, by our tests."], "caution": "Some of these results are doubtful; see the notes after them.", "values": {"host_band_gap_eV": 4.62, "stable_charges": [1, 0, -1], "transition_levels": [{"charges": "+1/0", "above_valence_band_eV": 0.86, "below_conduction_band_eV": 3.76}, {"charges": "0/-1", "above_valence_band_eV": 1.28, "below_conduction_band_eV": 3.34}]}, "structure": {"cell": {"a": 4.828, "b": 8.041, "c": 12.093, "alpha": 88.97, "beta": 86.57, "gamma": 73.51}, "sites": [["Sn", "1a", 0, 0, 0], ["Sn", "1b", 0, 0, 0.5], ["Sn", "2i", 0.2069, 0.4897, 0.2432], ["S", "2i", 0.1391, 0.8409, 0.7505], ["S", "2i", 0.3719, 0.289, 0.513], ["S", "2i", 0.3667, 0.2824, 0.9563], ["O", "2i", 0.0395, 0.6986, 0.7107], ["O", "2i", 0.0642, 0.0672, 0.157], ["O", "2i", 0.1186, 0.9751, 0.6612], ["O", "2i", 0.1901, 0.3638, 0.6081], ["O", "2i", 0.2048, 0.3621, 0.0552], ["O", "2i", 0.2842, 0.1395, 0.4661], ["O", "2i", 0.2966, 0.114, 0.9317], ["O", "2i", 0.3105, 0.7709, 0.0259], ["O", "2i", 0.3234, 0.7882, 0.4485], ["O", "2i", 0.3208, 0.3906, 0.8582], ["O", "2i", 0.3857, 0.4062, 0.4214], ["O", "2i", 0.4337, 0.7841, 0.7851]], "relaxed_in": "r²SCAN+rVV10", "starting_structure": "a calculated one from the Open Quantum Materials Database"}, "ground_state": {"method": "r²SCAN+rVV10", "program": "our DFT code", "energy_above_hull_meV_per_atom": 5, "magnetic_order": "none"}, "notes_on_the_results": {"notes": ["Charges from +1 to −1 were calculated, in a supercell of 102 atoms whose images lie 10.5 Å apart. There, at one mean-value k-point, away from Γ, VASP relaxed twelve defect structures with PBEsol, and then, with r²SCAN+rVV10, the best at each charge that the defect held. A relaxation stops, often at its first step in the second functional, once it is predicted to gain under 4 meV more in the first or 8 meV in the second, and that gain is counted. One that runs out of steps may have up to 50 meV left. The size correction (after Kumagai and Oba) uses a static permittivity of 7 to 23 by axis. Of three sites it is on the one that is lowest at a charge of −1, by 0.22 and 0.51 eV in PBEsol. Its other charges were started only there, and on another site its levels may differ. Of the twelve sites that O has, only three were calculated.", "As the Fermi level rises through the gap, the defect's charge goes from +1 to 0, then −1. (+1/0) lies 0.86 eV above the valence-band top and 3.76 eV below the conduction-band bottom. (0/−1) lies 1.28 eV above the valence-band top and 3.34 eV below the conduction-band bottom.", "Counting from the valence-band top, the study from r²SCAN+rVV10's energies, in the same gap, has (+1/0) at 0.63 eV; (0/−1) at 1.33 eV.", "At a charge of −1, it has 1 S at 1.51 Å, where O had 1 S at 1.52 Å, and lies 0.3 Å off the site. At a charge of 0, with one unpaired electron and 72% of the atoms' spin on one N, it has 1 S at 1.59 Å, where O had 1 S at 1.52 Å. At a charge of +1, it has 1 O at 1.47 Å and 1 S at 1.65 Å, where O had 1 S at 1.52 Å, and lies 1.1 Å off the site, and one O atom has moved 1.1 Å towards the defect's site.", "At a charge of +1 at least one starting structure didn't settle, or rearranged the whole cell, and is left out.", "In the study in r²SCAN, the last hole at a charge of +1 is bound hardly more deeply, if at all, than one that traps itself in the perfect crystal, which gains 1.07 eV with its self-interaction avoided. So it may belong or pass to the host, and that charge may not be stable. HSE06 often makes so wide a gap too narrow, by a few tenths of an eV or, in the widest, by over 2 eV, so levels may lie further from one edge or both than is given, and one just inside the true gap may be missed."], "on_the_method": {"known_error": "Only two deep acceptors' levels were checked, which were 0.06 and 0.13 eV deeper than measured."}}, "run_times": {"this_property": ["Our DFT code, r²SCAN single point, 2 runs (34 atoms): 9 s (24 k-points) and 26 s (96 k-points) on 16 vCPUs (AMD EPYC).", "Our DFT code, r²SCAN single point with band energies, 4 runs (34 atoms): from 18 s (48 k-points, bands at 4 k-points) to 66 s (24 k-points, bands at 74 k-points) on 16 vCPUs (AMD EPYC), summing to 2.2 min.", "Our DFT code, HSE06 single point with band energies (34 atoms, 16 k-points, bands at 5 k-points): 4.7 min on 16 vCPUs (AMD EPYC).", "Our DFT code, r²SCAN DFPT Γ-point phonons, permittivity and Born charges with their ground state (34 atoms, 24 k-points, further k-points of its own for the field's response): 2.3 min on 16 vCPUs (AMD EPYC).", "pydefect, finite-size charge corrections, 13 runs: 2 to 4 s each on 4 vCPUs, summing to 40 s.", "Its runs, timed or not, include those on the perfect crystal, and the semilocal search for the defect's structures."]}}